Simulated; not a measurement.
{"formula": "KNaAmNbO5", "space_group": "P4/nmm", "property": "magnetic ground state among collinear orders", "method": {"name": "r²SCAN", "program": "dft", "known_error": "On compounds of Ce, Yb and the actinides in our tests, it told rightly whether a magnet has a net moment or is an antiferromagnet in 29 of 41, and gave moments to 30 of 43 that have no magnetic order."}, "notes": ["The moments are spins alone, and a site's is that within a sphere whose radius is about 0.4 of its atom's shortest bond.", "The values with spin–orbit coupling rest on a further run, with no atom moved and the spins started along c. All the others leave it out.", "Nearly all the compounds of Am from which the hull is built are copies of like elements' compounds, so a missing competing phase is likelier than usual.", "A partly filled 5f shell has several states in r²SCAN, and a calculation can end in one that is up to 0.1 eV per atom above the lowest, with another gap and another ranking of the magnetic orders. In our tests against measurement, r²SCAN bound trivalent americium too weakly, by about 0.8 eV for each Am atom, and tetravalent by 0.4. So it can make americium divalent where it really isn't.", "The moments on americium are the spins alone, without the orbital moment. In trivalent americium, the usual kind, the orbital moment cancels the spin, so americium may really have no moment.", "r²SCAN puts the filled 5f levels of americium too high and the empty ones too low, so the real gap may be much wider than r²SCAN's, as it was by 1.5 to 2 eV in our tests of three dioxides.", "With spin–orbit coupling a gap in r²SCAN is usually too narrow, so it needn't be nearer the real one than the gap without."], "caution": "Some of these results are doubtful; see the notes after them.", "values": {"magnetic_order": "antiferromagnetic", "kind_of_order_is_decided_in_this_method": true, "net_moment_μB_per_formula_unit": 0.0, "site_moments_μB": {"Am": [5.54, -5.54]}, "with_spin_orbit": {"sizes_of_spin_moments_μB": {"Am": 5.36}}, "without_it_on_the_same_k_points": {"sizes_of_spin_moments_μB": {"Am": 5.54}}, "list_of_orders": [{"order": "the ground state's order (spins opposed in all of the Am–Am pairs at 4.04 Å, none at 5.71 Å and none at 8.23 Å)", "energy_meV_per_magnetic_atom": -4.8}, {"order": "spins opposed in all of the Am–Am pairs at 4.04 Å, none at 5.71 Å and all at 8.23 Å", "energy_meV_per_magnetic_atom": -4.8}, {"order": "spins opposed in half of the Am–Am pairs at 4.04 Å, all at 5.71 Å and all at 8.23 Å", "energy_meV_per_magnetic_atom": -3.4}, {"order": "spins opposed in half of the Am–Am pairs at 4.04 Å, all at 5.71 Å and none at 8.23 Å", "energy_meV_per_magnetic_atom": -3.4}, {"order": "parallel spins", "energy_meV_per_magnetic_atom": 0}]}, "structure": {"origin_choice": 2, "cell": {"a": 5.707, "c": 8.228}, "sites": [["K", "2a", 0.75, 0.25, 0], ["Na", "2c", 0.25, 0.25, 0.2424], ["Am", "2b", 0.75, 0.25, 0.5], ["Nb", "2c", 0.25, 0.25, 0.7426], ["O", "2c", 0.25, 0.25, 0.9662], ["O", "8j", 0.019, 0.019, 0.671]], "relaxed_in": "r²SCAN", "starting_structure": "a guess, made by putting other elements into another crystal's structure, with its cell estimated from like compounds, by learned potentials and a fit to DFT's volumes"}, "ground_state": {"method": "r²SCAN", "program": "dft", "energy_above_hull_meV_per_atom": 0}, "notes_on_the_results": {"notes": ["By their coarse meshes of k-points, the list's energies can be several meV off.", "Spins are opposed in all of the Am–Am pairs at 4.04 Å and in none at 5.71 Å. The spins form alternating (100) layers, 2.9 Å apart.", "This is the lowest state found from eight collinear starts. The list's distances and energies, per Am, are from rougher runs with fewer k-points, on the structure relaxed from parallel spins. With the full k-points, and relaxed only where that promised a gain, this state lies 4.8 meV per Am below parallel spins. Relaxing this order promised next to no gain, so its structure is the one to which the parallel start relaxed. The list leaves out further states, from −2.9 up."]}}